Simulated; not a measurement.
{"formula": "PdAsS", "space_group": "Pbcn", "property": "relaxed structure and formation energy", "method": {"name": "r²SCAN+rVV10", "program": "dft", "known_error": "On layered crystals in our tests, it missed measured formation enthalpies by 0.08 eV per atom and volumes by 1.9% on average. Its competing phases and elements may have used any of our builds. Put on one zero, their energies agreed within 0.13 meV per atom in nine of ten, but about one magnetic run in fifty ended in another state."}, "notes": ["A learned potential took the relaxation's first steps, and DFT finished it. No distortion of lower symmetry was looked for, except any that an order of spins or orbitals brings, so the crystal may be unstable against one.", "The hull is built from a list of measured and predicted phases of these elements, in the same method. Most of those were relaxed by a learned potential and then loosely by DFT, which in a few left the potential's cell as it was.", "In our tests the cohesive energies of 22 transition metals missed by 0.4 eV per atom on average, and a compound carries its elements' errors in proportion.", "The formation energy is relative to fcc Pd (ferromagnetic in r²SCAN+rVV10, unlike the real metal; the moments lower that metal by about 10 meV per Pd atom), grey As and orthorhombic S₈."], "caution": "Some of these results are doubtful; see the notes after them.", "structure": {"cell": {"a": 13.725, "b": 5.842, "c": 5.89}, "sites": [["Pd", "8d", 0.1169, 0.2404, 0.1662], ["As", "8d", 0.0875, 0.3731, 0.7878], ["S", "8d", 0.1563, 0.1287, 0.5388]], "relaxed_in": "r²SCAN+rVV10", "before_relaxation": {"source": "a guess, made by putting other elements into another crystal's structure, and relaxing or resizing it with learned potentials", "space_group": "Pbcn", "cell": {"a": 14.586, "b": 5.773, "c": 5.901}, "sites": [["Pd", "8d", 0.1157, 0.2406, 0.1724], ["As", "8d", 0.0831, 0.3699, 0.794], ["S", "8d", 0.1549, 0.1326, 0.5462]]}}, "values": {"formation_energy_eV_per_atom": -0.377, "energy_above_hull_meV_per_atom": 50, "cohesive_energy_eV_per_atom": 3.9, "band_gap_eV": 0.81, "gap_is_direct": false, "least_direct_gap_eV": 0.92, "density_g_per_cm3": 6.0, "volume_Å3_per_atom": 19.68, "magnetic_order": "none", "dimensions_of_bonding": 2, "is_polar": false, "nearest_neighbours_Å": {"As–S": 2.25, "Pd–S": 2.35}, "neighbours": {"Pd": "3 S (2 at 2.35 and 1 at 3.29 Å) and 2 As at 2.39 and 2.40 Å [PdS₂As₂ square; 2 more S at 3.79 to 3.80 Å]", "As": "1 S at 2.25 Å, 2 Pd at 2.39 and 2.40 Å and 1 As at 2.44 Å", "S": "1 As at 2.25 Å and 3 Pd (2 at 2.35 and 1 at 3.29 Å)"}, "shortest_distances_of_other_pairs_Å": {"Pd–Pd": 3.36}, "lowest_mixture_of_other_formulas": [{"formula": "PdS", "space_group": "P4_2/m", "share_of_atoms": 0.417, "formation_energy_eV_per_atom": -0.469, "structure_is_from": "the Materials Project"}, {"formula": "PdAs2", "space_group": "Pa-3", "share_of_atoms": 0.375, "formation_energy_eV_per_atom": -0.36, "structure_is_from": "the Materials Project"}, {"formula": "As2S3", "space_group": "P2_1/c", "share_of_atoms": 0.208, "formation_energy_eV_per_atom": -0.172, "structure_is_from": "the Materials Project"}], "energy_above_that_mixture_meV_per_atom": -11}, "measured": ["Measured on AsPdS (P213): volume 17.56 Å³/atom (diffraction)."], "notes_on_the_results": {"notes": ["Through its 3 S, Pd shares corners with 6 Pd (Pd–S–Pd 111 to 120°). That count leaves out As.", "The strongest bonds, judged by their lengths, form layers, and the shortest contact between those is Pd–S at 3.29 Å.", "The crystal lies 50 meV per atom above another structure of this formula, a measured one (COD 9012262) in space group P2_13. That structure has a formation energy of −0.428 eV per atom and 17.7 Å³ per atom, and is listed with 12 atoms in its primitive cell. On its own mesh of k-points, that structure's gap is zero in r²SCAN+rVV10.", "No moments survive from a start with parallel spins.", "The band gap is indirect, from a point near k = (0.41, 0.5, 0.12) to Γ. The least direct gap lies at Γ. Here k is in the reciprocal axes of the conventional cell.", "At its size, the gap in r²SCAN+rVV10 is typically 20 to 40% too narrow, by our tests, and can be under half the real one."]}, "run_times": {"relaxation_and_ground_state": ["The learned potential PET-MAD, first guess at the structure, which DFT may not use (24 atoms): 12 s on 4 vCPUs (AMD EPYC).", "r²SCAN+rVV10 single point (24 atoms, 18 k-points, spin-polarised): 55 s on 4 vCPUs (Intel Xeon).", "r²SCAN+rVV10 single point (24 atoms, 96 k-points): 22 s on 16 vCPUs (Intel Xeon).", "r²SCAN+rVV10 relaxation, 2 runs (24 atoms): 28 s (80 k-points, 2 steps) and 33 s (36 k-points, 9 steps) on 16 vCPUs.", "r²SCAN+rVV10 single point with band energies, 3 runs (24 atoms, 60 k-points): from 23 s (bands at 10 k-points) to 37 s (bands at 87 k-points) on 16 vCPUs (Intel Xeon), summing to 90 s.", "Together these used 51 vCPU-minutes."]}}